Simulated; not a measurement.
{"material": "amorphous Ta₈₅Ga₈Zr₇ oxide", "family": "optical oxide films and glasses", "design": {"base": "Ta", "second": "Ga", "second_percent": 8, "third": "Zr", "third_percent": 7, "fourth": null, "fourth_percent": 0}, "nominal_atomic_percent": {"Ga": 2.36, "O": 70.46, "Ta": 25.11, "Zr": 2.07}, "method": "One cell of this glass, which learned potentials quenched from the melt and DFT then relaxed. One cell's values scatter about the glass's. Springs kept the hot anions from pairing. So fast a quench leaves more disorder than a real glass has, and the composition may really crystallise or unmix. VASP then calculated the cells in r²SCAN+rVV10 at one k-point, without spin. A cell counts as relaxed if no force is over 0.15 eV/Å. A learned potential proposes how the ions follow a strain or a field, and directions in which it slides are pinned. That can leave one cell's modulus a fifth too high. The moduli are Voigt's averages, an upper bound. Neighbours are counted within 1.32 times the cation's usual distance to its three nearest anions, and their means are over the cations. The mean bond length averages each kind of bond's median. The formation energy is from the elements' crystals and molecules, whose runs had their own cutoff and k-meshes, with no correction. The electrons' responses are plain r²SCAN's. The spectrum is of independent electrons on a finer mesh, with the empty bands raised by HSE06's shift. Tauc's line is fitted where α is 30,000 to 200,000 per cm, and no gap is given where it ends well below the cells' lowest transitions. The index is at 633 nm, from ε∞ in a finite field, with that spectrum's dispersion.", "check_against_measurements": {"summary": "Against measurements on dense films and bulk glasses of oxides and oxynitrides, this method's mean error, and its root-mean-square error in a change, were: density 1% low and 5% (45 cases); Young's modulus 18% low and 21% (29 cases); index 1% high and 3% (34 cases); dielectric constant κ 3% low and 37% (76 cases); Tauc gap 13% low and 23% (31 cases, and 1 with no value). Over amorphous materials of all sorts, they were 1% high and 2% for 50 bond lengths, and 1% high and 13% for 53 coordination numbers. No formation energy or thermal conductivity was compared.", "properties": {"density": {"bar": "met", "least_change_taken_as_resolved": "12%"}, "Young's modulus": {"bar": "missed, with an error in a change of 21% (23% among films), against a bar of 11% and 64% for predicting no change", "least_change_taken_as_resolved": "26%"}, "refractive index": {"bar": "missed, with an error in a change of 4.1% among films, against a bar of 3.5% and 19% for predicting no change", "least_change_taken_as_resolved": "7%"}, "dielectric constant κ": {"bar": "missed, with an error in a change of 37% (45% among films), against a bar of 15% and 90% for predicting no change", "least_change_taken_as_resolved": "57%"}, "Tauc gap": {"bar": "missed, with an error in a change of 23%, against a bar of 9% and 39% for predicting no change", "least_change_taken_as_resolved": "26%"}, "mean bond length": {"bar": "missed, with an error in a change of 2.7% among films, against a bar of 2% and 22% for predicting no change", "least_change_taken_as_resolved": "4%"}, "mean coordination number": {"bar": "missed, with an error in a change of 13% (15% among films), against a bar of 10% and 69% for predicting no change", "least_change_taken_as_resolved": "17%"}}}, "atoms_in_the_cell": {"Ga": 3, "O": 71, "Ta": 25, "Zr": 2}, "density_g_per_cm3": 7.46, "youngs_modulus_gpa": 96.543, "mean_coordination": 5.833, "mean_bond_length_angstrom": 1.977, "formation_energy_ev_per_atom": -2.993, "static_dielectric_constant": 20.562, "refractive_index": 2.119, "tauc_gap_ev": 4.675, "bulk_modulus_gpa": 71.065, "shear_modulus_gpa": 37.902, "electronic_dielectric_constant": 4.309, "hse06_gap_between_levels_at_gamma_ev": 4.587, "failures": [], "structure_from_the_learned_potential": {"cubic_cell_side_angstrom": 11.085, "positions_angstrom": {"Ga": [[4.048, 0.785, 6.72], [1.729, 2.796, 8.171], [5.973, 7.435, 2.195]], "O": [[1.775, 2.913, 4.679], [3.309, 10.567, 7.907], [1.764, 6.584, 7.838], [2.287, 6.008, 2.36], [8.871, 4.881, 5.447], [5.819, 6.759, 6.093], [1.057, 1.379, 9.304], [10.199, 7.569, 2.714], [9.124, 10.46, 0.975], [4.401, 8.277, 2.172], [4.685, 10.86, 10.688], [7.645, 8.387, 2.484], [8.162, 7.082, 4.591], [8.864, 2.288, 1.928], [7.342, 6.243, 9.225], [5.914, 8.976, 4.364], [0.915, 8.993, 7.089], [10.713, 1.466, 3.768], [0.368, 3.254, 6.975], [7.521, 9.744, 9.607], [2.047, 6.44, 10.757], [5.829, 5.956, 3.317], [2.116, 9.775, 9.772], [1.791, 8.613, 4.404], [3.026, 0.178, 2.396], [7.365, 9.011, 6.353], [10.981, 6.949, 5.532], [2.106, 1.363, 6.96], [4.196, 1.488, 5.026], [0.057, 0.129, 6.725], [0.052, 4.861, 3.757], [1.962, 2.9, 2.11], [0.094, 1.125, 0.966], [2.307, 5.857, 5.145], [9.434, 8.189, 10.731], [2.922, 1.754, 10.992], [8.633, 3.581, 10.447], [9.908, 5.217, 8.232], [4.07, 7.999, 10.583], [7.033, 6.945, 0.686], [6.666, 1.0, 8.391], [4.342, 5.455, 9.252], [5.83, 4.179, 6.39], [2.955, 4.154, 7.654], [6.189, 3.75, 9.317], [1.538, 3.885, 9.772], [8.768, 10.744, 7.462], [8.263, 3.03, 7.868], [10.737, 10.078, 9.059], [5.508, 10.679, 6.46], [6.477, 1.655, 11.008], [9.432, 5.858, 0.032], [8.871, 5.521, 2.423], [11.058, 10.242, 2.776], [10.916, 3.832, 0.855], [4.482, 2.089, 7.962], [4.734, 3.521, 0.483], [3.494, 8.261, 6.297], [9.682, 2.21, 5.764], [9.432, 7.958, 8.003], [4.672, 5.865, 1.119], [5.417, 8.952, 8.245], [8.341, 10.794, 3.546], [1.785, 0.408, 4.465], [1.932, 8.729, 1.569], [6.963, 4.35, 1.137], [9.014, 1.005, 9.905], [9.64, 9.246, 5.184], [6.572, 3.673, 3.753], [4.855, 1.943, 2.418], [3.772, 3.926, 3.5]], "Ta": [[9.064, 3.992, 1.142], [7.602, 2.227, 9.58], [3.999, 9.571, 9.587], [8.895, 7.298, 1.288], [10.068, 9.442, 6.968], [5.341, 8.523, 6.161], [9.921, 6.299, 4.137], [4.673, 1.598, 0.563], [5.404, 4.152, 2.393], [9.218, 10.237, 10.227], [4.87, 3.86, 7.908], [9.718, 0.603, 2.444], [9.566, 3.75, 6.842], [1.384, 10.887, 8.328], [3.105, 1.748, 3.596], [2.415, 5.523, 9.212], [1.728, 9.937, 3.068], [1.742, 7.528, 6.047], [9.119, 6.547, 9.264], [0.454, 1.644, 5.519], [1.181, 2.489, 0.443], [7.854, 9.116, 4.326], [1.974, 4.741, 3.699], [6.935, 10.358, 7.826], [3.114, 7.322, 1.158]], "Zr": [[5.982, 5.377, 10.694], [6.817, 5.316, 4.989]]}}, "structure_relaxed_by_dft": {"cubic_cell_side_angstrom": 11.044, "positions_angstrom": {"Ga": [[4.07, 0.779, 6.727], [1.742, 2.731, 8.143], [5.936, 7.503, 2.298]], "O": [[1.776, 2.911, 4.679], [3.346, 10.523, 7.932], [1.745, 6.578, 7.729], [2.189, 5.973, 2.287], [8.834, 4.898, 5.453], [5.842, 6.712, 6.153], [1.057, 1.327, 9.262], [10.134, 7.584, 2.707], [9.15, 10.335, 0.959], [4.317, 8.262, 2.191], [4.646, 10.745, 10.737], [7.619, 8.421, 2.477], [8.125, 7.097, 4.583], [8.828, 2.268, 1.902], [7.285, 6.22, 9.185], [5.885, 8.894, 4.341], [0.956, 8.984, 7.04], [10.688, 1.447, 3.74], [0.363, 3.181, 6.96], [7.435, 9.701, 9.618], [1.993, 6.452, 10.65], [5.791, 5.958, 3.335], [2.131, 9.634, 9.734], [1.843, 8.616, 4.316], [3.143, 0.275, 2.275], [7.363, 9.022, 6.324], [10.93, 6.99, 5.492], [2.126, 1.301, 6.904], [4.238, 1.532, 5.057], [0.056, 0.125, 6.7], [0.01, 4.825, 3.782], [1.962, 2.932, 2.111], [0.078, 1.154, 0.924], [2.291, 5.849, 5.058], [9.361, 8.121, 10.62], [2.895, 1.755, 10.924], [8.625, 3.557, 10.402], [9.915, 5.16, 8.223], [4.15, 7.866, 10.535], [6.947, 6.971, 0.722], [6.624, 1.01, 8.346], [4.274, 5.431, 9.195], [5.79, 4.112, 6.366], [2.905, 4.134, 7.594], [6.14, 3.76, 9.324], [1.495, 3.853, 9.742], [8.787, 10.664, 7.578], [8.215, 3.01, 7.857], [10.74, 9.997, 9.037], [5.502, 10.626, 6.424], [6.364, 1.617, 10.982], [9.362, 5.834, 0.051], [8.798, 5.538, 2.426], [0.067, 10.234, 2.704], [10.873, 3.858, 0.902], [4.408, 2.076, 8.025], [4.664, 3.464, 0.563], [3.492, 8.234, 6.272], [9.638, 2.195, 5.715], [9.403, 7.882, 7.94], [4.59, 5.805, 1.154], [5.422, 8.899, 8.215], [8.327, 10.788, 3.509], [1.852, 0.424, 4.369], [1.942, 8.725, 1.449], [6.918, 4.376, 1.085], [8.942, 1.005, 9.915], [9.622, 9.269, 5.155], [6.611, 3.676, 3.723], [4.912, 1.995, 2.497], [3.764, 3.939, 3.528]], "Ta": [[9.002, 3.994, 1.143], [7.513, 2.228, 9.588], [4.016, 9.479, 9.579], [8.829, 7.312, 1.273], [10.064, 9.373, 6.953], [5.337, 8.471, 6.156], [9.855, 6.295, 4.115], [4.578, 1.51, 0.66], [5.381, 4.138, 2.374], [9.178, 10.192, 10.15], [4.827, 3.846, 7.894], [9.71, 0.594, 2.392], [9.523, 3.714, 6.826], [1.412, 10.789, 8.29], [3.17, 1.802, 3.615], [2.341, 5.502, 9.116], [1.828, 9.931, 2.96], [1.75, 7.499, 5.939], [9.074, 6.492, 9.233], [0.46, 1.618, 5.49], [1.169, 2.529, 0.422], [7.846, 9.124, 4.321], [1.92, 4.689, 3.623], [6.918, 10.314, 7.821], [3.089, 7.256, 1.114]], "Zr": [[5.901, 5.43, 10.649], [6.789, 5.27, 4.987]]}}, "run_times": ["melt and quench on the learned potential PET-MAD-S 1.6 (with VASP's single points, to correct its pressure), 6 runs (101 to 102 atoms): 5,236 to 9,577 s each on 4 vCPUs (AMD EPYC).", "r²SCAN+rVV10 relaxation in VASP, 6 runs (101 to 102 atoms): 679 to 5,922 s each on 16 vCPUs (AMD EPYC, Intel Xeon).", "r²SCAN response to a field in VASP, 4 runs (101 to 102 atoms): 2,133 to 4,031 s each on 16 vCPUs (AMD EPYC).", "r²SCAN response to a field in VASP (again, by damped steps, as the Born charges had missed their sum rule) (102 atoms): 4,583 s on 16 vCPUs (AMD EPYC).", "r²SCAN+rVV10 force constants in VASP, 4 runs (101 to 102 atoms): 1,096 to 1,395 s each on 16 vCPUs (AMD EPYC, Intel Xeon).", "r²SCAN+rVV10 elastic constants in VASP, 5 runs (101 to 102 atoms): 1,713 to 3,175 s each on 16 vCPUs (AMD EPYC).", "HSE06 levels in VASP, 4 runs (101 to 102 atoms): 294 to 849 s each on 16 vCPUs (AMD EPYC, Intel Xeon).", "r²SCAN optical spectrum in VASP, 4 runs (101 to 102 atoms): 775 to 1,277 s each on 16 vCPUs (AMD EPYC).", "r²SCAN+rVV10 elastic constants in VASP, with no result: 2,325 s on 16 vCPUs (AMD EPYC)."]}